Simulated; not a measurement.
{"formula": "CrNi9In2", "space_group": "P4/mmm", "property": "magnetic moments under pressure", "method": {"name": "r²SCAN, from cells of slightly less and more volume with the shape and atoms relaxed, at 0 K", "program": "dft", "known_error": "In our tests of r²SCAN on three strongly magnetic metals, the net moment's fall with pressure was within 12% of the measured one in two of them, but three times too small in YFe₂, and in 29 crystals whose d ln m/d ln V was 1 or more, another meta-GGA found no magnetic order in half, and typically differed by a factor of two in the rest."}, "notes": ["The remaining notes are on the crystal's structure and ground state.", "r²SCAN puts the magnetic metals Cr, Fe and Co too low in energy beside many of their compounds, so one that has been made can seem unstable, most of all where that element is among its competing phases.", "r²SCAN can give a metal moments that are too large, or that the real one lacks, and can choose the wrong order."], "values": {"log_moment_slope_with_log_volume": 2.54, "hydrostatic_bulk_modulus_GPa": 179}, "structure": {"cell": {"a": 3.643, "c": 10.877}, "sites": [["Cr", "1a", 0, 0, 0], ["Ni", "1c", 0.5, 0.5, 0], ["Ni", "2e", 0, 0.5, 0.5], ["Ni", "2h", 0.5, 0.5, 0.3278], ["Ni", "4i", 0, 0.5, 0.1531], ["In", "2g", 0, 0, 0.3281]], "relaxed_in": "r²SCAN", "starting_structure": "a guess, made by putting other elements into a structure that a learned potential had relaxed, and scaling its cell"}, "ground_state": {"method": "r²SCAN", "program": "dft", "energy_above_hull_meV_per_atom": 54, "magnetic_order": "ferrimagnetic"}, "notes_on_the_results": {"notes": ["With 2% less and more volume (steps of 0.02 in ln V), and the shape and atoms relaxed, in the same magnetic order, the pressure changes by +3.75 and −3.40 GPa, which is a bulk modulus of 179 GPa. Each 1% of volume changes a by 0.33% and c by 0.35%.", "The integral of the spin density's size, which is 0.44 μB per atom, changes by −5.10% when squeezed and by +5.05% when stretched, so d ln m/d ln V is 2.54. The net moment changes by +0.014 and −0.014 μB per formula unit."]}, "run_times": {"this_property": ["r²SCAN relaxation in a fixed cell, 7 runs (12 atoms, 588 k-points, spin-polarised): from 14 s (1 step) to 37 s (3 steps) on 16 vCPUs (Intel Xeon), summing to 3.6 min."]}}